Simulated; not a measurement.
{"formula": "Ce4Mo4Al7C3", "space_group": "P-1", "property": "plasma frequency and Fermi velocity", "method": {"name": "r²SCAN", "program": "The DFT code and BoltzTraP2 26.3.1", "known_error": "In our tests on 28 metals, its plasma frequencies missed the measured ones by 13% in the median and were mostly too high, most of all in the magnets Fe and FeSn, at 1.7 and 2.6 times the measured."}, "notes": ["BoltzTraP2 interpolated the bands from 2762 irreducible k-points. The sums over the Fermi surface are at 300 K, without spin–orbit coupling. The plasma frequency is Drude's, unscreened. All electrons are taken to have one mean free path λ, which isn't calculated. Correlations that make electrons heavier are left out.", "These are the figures of the magnetic order that is given, and can change much with that order.", "Where Ce's 4f states lie at the Fermi level, their correlation can make the real velocity and plasma frequency far lower.", "The remaining notes are on the crystal's structure and ground state.", "r²SCAN leaves the 4f electron of trivalent Ce at the Fermi level, which can make an insulator a metal. A partly filled 4f shell has several states in r²SCAN, and a calculation can end in one that is up to 0.1 eV per atom above the lowest.", "r²SCAN can give a metal moments that are too large, or that the real one lacks, and can choose the wrong order."], "caution": "The crystal's structure or ground state is in some doubt; see the notes after the results.", "values": {"plasma_frequency_eV": 1.67, "rms_fermi_velocity_1e5_m_per_s": 1.61, "resistivity_times_mean_free_path_1e-16_ohm_m2": 32.4, "lowest_plasma_frequency_eV": 1.59, "highest_plasma_frequency_eV": 1.74, "resistivity_times_mean_free_path_along_best_axis_1e-16_ohm_m2": 29.7, "resistivity_times_mean_free_path_along_worst_axis_1e-16_ohm_m2": 36.1, "spin_polarisation_of_current_percent": -34}, "structure": {"cell": {"a": 5.556, "b": 5.592, "c": 11.664, "alpha": 81.25, "beta": 85.92, "gamma": 60.23}, "sites": [["Ce", "2i", 0.3336, 0.3515, 0.9608], ["Ce", "2i", 0.3414, 0.4529, 0.6476], ["Mo", "2i", 0.0104, 0.8558, 0.4076], ["Mo", "2i", 0.3284, 0.2087, 0.4136], ["Al", "1a", 0, 0, 0], ["Al", "2i", 0.1657, 0.1015, 0.209], ["Al", "2i", 0.1672, 0.5921, 0.2074], ["Al", "2i", 0.3378, 0.9041, 0.791], ["C", "1g", 0, 0.5, 0.5], ["C", "2i", 0.3257, 0.8458, 0.5003]], "relaxed_in": "r²SCAN", "starting_structure": "a calculated one from the Open Quantum Materials Database"}, "ground_state": {"method": "r²SCAN", "program": "dft", "energy_above_hull_meV_per_atom": 0, "magnetic_order": "ferromagnetic", "kind_of_order_is_decided_in_this_method": false}, "notes_on_the_results": {"notes": ["The plasma frequency is 1.74 eV at 19° from c, 1.69 at 13° from [1−10] and 1.59 at 28° from [110], with a root mean square of 1.67.", "The resistivity times λ is 29.7 × 10⁻¹⁶ Ω m² at 14° from [1−1−1], 32.1 at 29° from [1−11] and 36.1 at 16° from [110], with a harmonic mean of 32.4.", "The mean plasma frequency is 0.96 eV for the majority spin and 1.37 eV for the minority spin, which add in squares. In these sums the two spins have 0.46 and 0.25 states per eV and atom, with root-mean-square velocities of 1.15 and 2.22 × 10⁵ m/s. With one relaxation time, the current's spin polarisation is 34%, in favour of the minority spin.", "The remaining notes are on the crystal's structure and ground state.", "The magnetic order is undecided, since the lowest states are too close to rank with confidence."]}, "run_times": {"this_property": ["r²SCAN single point with band energies, 12 runs (18 atoms, 360 k-points, spin-polarised): from 10 min (bands at 320 k-points) to 18 min (bands at 552 k-points) on 16 vCPUs (AMD EPYC), summing to 2.3 h.", "BoltzTraP2, band interpolation and Boltzmann transport, 4 runs (18 atoms, 22 bands): from 7 s (163 irreducible k-points) to 54 s (2,762 irreducible k-points) on 4 vCPUs (Intel Xeon), summing to 80 s.", "Together these used 37 vCPU-hours."]}}